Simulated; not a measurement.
{"formula": "Ba4Sr3", "space_group": "P6/mmm", "property": "plasma frequency and Fermi velocity", "method": {"name": "r²SCAN", "program": "The DFT code and BoltzTraP2 26.3.1", "known_error": "In our tests on 28 metals, its plasma frequencies missed the measured ones by 13% in the median and were mostly too high, most of all in the magnets Fe and FeSn, at 1.7 and 2.6 times the measured."}, "notes": ["BoltzTraP2 interpolated the bands from 50 irreducible k-points. The sums over the Fermi surface are at 300 K, without spin–orbit coupling. The plasma frequency is Drude's, unscreened. All electrons are taken to have one mean free path λ, which isn't calculated. Correlations that make electrons heavier are left out.", "These are the figures of the magnetic order that is given, and can change much with that order."], "caution": "The crystal's structure or ground state is in some doubt; see the notes after the results.", "values": {"plasma_frequency_eV": 1.33, "rms_fermi_velocity_1e5_m_per_s": 2.21, "resistivity_times_mean_free_path_1e-16_ohm_m2": 70.2, "lowest_plasma_frequency_eV": 1.15, "highest_plasma_frequency_eV": 1.62, "resistivity_times_mean_free_path_along_best_axis_1e-16_ohm_m2": 48.1, "resistivity_times_mean_free_path_along_worst_axis_1e-16_ohm_m2": 91.1}, "structure": {"cell": {"a": 8.117, "c": 8.057}, "sites": [["Ba", "2c", "1/3", "2/3", 0], ["Ba", "2e", 0, 0, 0.2443], ["Sr", "3g", 0.5, 0, 0.5]], "relaxed_in": "r²SCAN", "starting_structure": "a calculated one from the Alexandria database"}, "ground_state": {"method": "r²SCAN", "program": "dft", "energy_above_hull_meV_per_atom": 32, "magnetic_order": "ferromagnetic"}, "notes_on_the_results": {"notes": ["The plasma frequency is 1.15 eV in the ab plane and 1.62 along c, with a root mean square of 1.33.", "The resistivity times λ is 91.1 × 10⁻¹⁶ Ω m² in the ab plane and 48.1 along c, with a harmonic mean of 70.2.", "The mean plasma frequency is 1.00 eV for the majority spin and 0.87 eV for the minority spin, which add in squares. In these sums the two spins have 0.30 and 0.60 states per eV and atom, with root-mean-square velocities of 2.91 and 1.77 × 10⁵ m/s. With one relaxation time, the current's spin polarisation is 15%, in favour of the majority spin.", "The remaining notes are on the crystal's structure and ground state.", "DFT often gives a metal weak moments that the real one lacks, so this one's may not be real."]}, "run_times": {"this_property": ["r²SCAN single point with band energies, 3 runs (7 atoms, 6×6×6 k-mesh, spin-polarised): from 39 s (bands at 50 k-points) to 57 s (bands at 28 k-points) on 16 vCPUs, summing to 2.4 min.", "BoltzTraP2, band interpolation and Boltzmann transport, 2 runs (7 atoms): 2 s (18 bands, 28 irreducible k-points) and 2 s (17 bands, 50 irreducible k-points) on 4 vCPUs (Intel Xeon).", "Together these used 39 vCPU-minutes."]}}